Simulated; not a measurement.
{"formula": "Na3Sc3NpSe8", "space_group": "R-3m", "property": "effective masses", "method": {"name": "r²SCAN+rVV10 without spin–orbit coupling or phonons, as the bare bands' conductivity masses, averaged over each edge's carriers at 300 K", "program": "The DFT code and BoltzTraP2 26.3.1"}, "notes": ["A carrier's mass is the harmonic mean over directions.", "The distance to the next band is the least at one k-point, among the states within 0.1 eV of the edge.", "The masses are averaged over magnetic domains.", "The moments are held in their order, which a real crystal may have lost at 300 K. Another order, even of nearly the same energy, can halve or double a heavy mass.", "Values are capped at 50 mₑ. A heavier mass is only rough, and the interpolation's noise can make it far too light.", "In reality an actinide's 5f bands are much changed by spin–orbit coupling and by correlation, which are left out, so the figures for any edge that is made of them are only a rough guide.", "The remaining notes are on the crystal's structure and ground state.", "A partly filled 5f shell has several states in r²SCAN, and a calculation can end in one that is up to 0.1 eV per atom above the lowest, with another gap and another ranking of the magnetic orders.", "The ground state's moments on neptunium are the spins alone, without the orbital moments that spin–orbit coupling brings. The real moments on neptunium, and their order, may be quite different, or they may vanish.", "r²SCAN puts the filled 5f levels of neptunium too high and the empty ones too low, so the real gap may be much wider than r²SCAN's.", "With spin–orbit coupling a gap in r²SCAN+rVV10 is usually too narrow, so it needn't be nearer the real one than the gap without.", "r²SCAN+rVV10 can choose the wrong magnetic order, or give one to a crystal that really has none."], "caution": "Some of these results are doubtful; see the notes after them.", "structure": {"cell": {"a": 7.886, "c": 20.506}, "sites": [["Na", "9d", 0.5, 0, 0.5], ["Sc", "9e", 0.5, 0, 0], ["Np", "3a", 0, 0, 0], ["Se", "6c", 0, 0, 0.2596], ["Se", "18h", 0.1608, 0.8392, 0.5916]], "relaxed_in": "r²SCAN+rVV10", "starting_structure": "a calculated one from the Alexandria database"}, "values": {"electron_mass_mₑ": 4.4, "electron_masses_by_direction_mₑ": {"in the ab plane": 3.0, "along c": "over 50"}, "electron_density_of_states_mass_mₑ": 7.5, "effective_density_of_conduction_states_at_300_K_per_cm3": 5.2e+20, "distance_to_the_next_conduction_band_of_its_spin_eV": 0.04, "hole_mass_mₑ": 5.0, "hole_masses_by_direction_mₑ": {"in the ab plane": 3.5, "along c": 33}, "hole_density_of_states_mass_mₑ": 4.3, "effective_density_of_valence_states_at_300_K_per_cm3": 2.2e+20, "distance_to_the_next_valence_band_of_its_spin_eV": 0.02}, "ground_state": {"method": "r²SCAN+rVV10", "program": "dft", "energy_above_hull_meV_per_atom": 26, "magnetic_order": "antiferromagnetic"}, "notes_on_the_results": {"notes": ["Electrons: 2.95 mₑ in the ab plane and over 1800 along c, with a harmonic mean of 4.43. Their density-of-states mass, with all bands and valleys, is 7.53 mₑ. At the edge's own wavevector, the next band of its spin lies 0.09 eV higher. Among the states within 0.1 eV of the edge, that vertical distance falls to about 0.04 eV.", "The magnetic cell is twice as large as the crystal's primitive cell. That folds the bands, so the next band can be the same one, brought from another wavevector.", "The remaining notes are on the crystal's structure and ground state.", "The ground state's band edges weren't searched for again with spin–orbit coupling, so its gap with that may be too wide."], "on_the_method": {"known_error": "We have no test on magnets or on bands as narrow as its electrons' and holes', whose masses depend strongly on the functional, and whose real carriers often hop as small polarons."}}, "run_times": {"this_property": ["r²SCAN+rVV10 single point with band energies, 6 runs (30 atoms, 64 k-points, spin-polarised): from 85 s (bands at 23 k-points) to 15 min (bands at 320 k-points) on 16 vCPUs, summing to 51 min.", "BoltzTraP2, band interpolation and Boltzmann transport (30 atoms, 30 bands, 424 irreducible k-points): 5 s on 4 vCPUs (AMD EPYC).", "Together these used 13 vCPU-hours."]}}